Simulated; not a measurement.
{"formula": "C4H12Cl4S2Zr", "space_group": "Cc", "property": "relaxed structure and formation energy", "method": {"name": "r²SCAN+rVV10", "program": "dft", "known_error": "On molecular and organic crystals with hydrogen in our tests, none with a Hubbard U, it put 14 formation energies 0.1 eV per atom below their measured enthalpies, and made volumes 5% too small, on average. Its competing phases and elements may have used any of our builds. Put on one zero, their energies agreed within 0.13 meV per atom in nine of ten, but about one magnetic run in fifty ended in another state."}, "notes": ["The hull is built from a list of measured and predicted phases of these elements, in the same method. Most of those were relaxed by a learned potential and then loosely by DFT, which in a few left the potential's cell as it was.", "In our tests the cohesive energies of 22 transition metals missed by 0.4 eV per atom on average, and a compound carries its elements' errors in proportion.", "The formation energy leaves out zero-point energy, which matters with so much hydrogen.", "The cohesive energy is relative to free atoms, and not to free molecules.", "The groups are judged by their atoms' distances, and leave out bonds to metals.", "A label such as C1 counts that element's sites, in the structure's order.", "Our list of phases has no other structure of this formula, so none was compared.", "In a crystal of molecules, the gap in r²SCAN+rVV10 was typically 35 to 45% narrower than by G₀W₀ in our tests."], "values": {"formation_energy_eV_per_atom": -0.627, "energy_above_hull_meV_per_atom": 10, "cohesive_energy_eV_per_atom": 3.94, "band_gap_eV": 3.44, "gap_is_direct": true, "least_direct_gap_eV": 3.44, "density_g_per_cm3": 1.83, "volume_Å3_per_atom": 14.06, "magnetic_order": "none", "covalent_groups_of_non_metals_per_formula_unit": {"C2H6S": 2}, "dimensions_of_bonding": 0, "is_polar": true, "nearest_neighbours_Å": {"C–H": 1.09, "C–S": 1.8, "Zr–Cl": 2.37}, "neighbours": {"Zr": "4 Cl at 2.37 to 2.44 Å and 2 S at 2.76 and 2.79 Å [ZrCl₄S₂ octahedron, angles 79 to 107°]", "C1, C2, C3 and C4": "3 H at 1.09 Å and 1 S at 1.80 Å", "H1, H2, H3, H4, H5, H6, H7, H8, H9, H10, H11 and H12": "1 C at 1.09 Å", "S1 and S2": "2 C at 1.80 Å (99° apart) and 1 Zr at 2.76 to 2.79 Å", "Cl1, Cl2, Cl3 and Cl4": "1 Zr at 2.37 to 2.44 Å"}, "lowest_mixture_of_other_formulas": [{"formula": "CH4", "space_group": "I-43m", "share_of_atoms": 0.652, "formation_energy_eV_per_atom": -0.258, "structure_is_from": "the Materials Project"}, {"formula": "ZrCl4", "space_group": "P2/c", "share_of_atoms": 0.217, "formation_energy_eV_per_atom": -2.161, "structure_is_from": "the Materials Project"}, {"formula": "S", "share_of_atoms": 0.087}, {"formula": "C", "share_of_atoms": 0.043}], "energy_above_that_mixture_meV_per_atom": 10}, "measured": ["Measured at 120 K: a = 6.422 Å, b = 25.727 Å, c = 8.397 Å and β = 106.95° (Hart et al., Journal of the Chemical Society Dalton Transactions, 2002; COD 7702799). The relaxed volume is 2.5% smaller. In the measured cell, the relaxed fractional coordinates put every atom but H within 0.07 Å of its measured place, and every H within 0.88 Å. A measured place of H is often rough, above all where it was found with X-rays, which hardly see H and put it too near the atom that it is bonded to.", "Measured: volume 14.42 Å³/atom (120 K, diffraction)."], "structure": {"cell": {"a": 6.327, "b": 25.564, "c": 8.367, "beta": 107.01}, "sites": [["Zr", "4a", 0.003, 0.1075, 0.0025], ["C", "4a", 0.0061, 0.2522, 0.0778], ["C", "4a", 0.0046, 0.4405, 0.173], ["C", "4a", 0.2085, 0.2985, 0.705], ["C", "4a", 0.3411, 0.4128, 0.0447], ["H", "4a", 0.1416, 0.2388, 0.1831], ["H", "4a", 0.0901, 0.477, 0.2183], ["H", "4a", 0.1471, 0.2597, 0.7214], ["H", "4a", 0.0772, 0.3273, 0.6869], ["H", "4a", 0.0654, 0.26, -0.0294], ["H", "4a", 0.2237, 0.4128, 0.92], ["H", "4a", 0.3477, 0.3089, 0.8123], ["H", "4a", 0.4096, 0.056, 0.5421], ["H", "4a", 0.4782, 0.3867, 1.0483], ["H", "4a", 0.4328, 0.2124, 0.6112], ["H", "4a", 0.4026, 0.4521, 0.0808], ["H", "4a", 0.3968, 0.0703, 0.7477], ["S", "4a", 0.2009, 0.3883, 0.1888], ["S", "4a", 0.2942, 0.2972, 0.5179], ["Cl", "4a", 0.1191, 0.0253, 0.926], ["Cl", "4a", 0.2016, 0.1622, 0.8553], ["Cl", "4a", 0.1934, 0.425, 0.5832], ["Cl", "4a", 0.2363, 0.1264, 0.2797]], "relaxed_in": "r²SCAN+rVV10", "before_relaxation": {"source": "a measured one from the Crystallography Open Database", "space_group": "Cc", "cell": {"a": 6.422, "b": 25.727, "c": 8.397, "beta": 106.95}, "sites": [["Zr", "4a", 0, 0.1081, 0], ["C", "4a", 0.0019, 0.2521, 0.0733], ["C", "4a", 0.0081, 0.4411, 0.1751], ["C", "4a", 0.2099, 0.2974, 0.7], ["C", "4a", 0.3375, 0.4122, 0.0443], ["H", "4a", 0.0333, 0.2589, 0.1892], ["H", "4a", 0.0636, 0.4721, 0.1413], ["H", "4a", 0.1219, 0.2677, 0.7003], ["H", "4a", 0.1281, 0.328, 0.7027], ["H", "4a", 0.1295, 0.2405, 0.0493], ["H", "4a", 0.2395, 0.4323, 0.9601], ["H", "4a", 0.334, 0.2965, 0.795], ["H", "4a", 0.374, 0.0678, 0.5958], ["H", "4a", 0.3874, 0.3834, 0.9949], ["H", "4a", 0.4504, 0.217, 0.5126], ["H", "4a", 0.458, 0.4331, 0.1014], ["H", "4a", 0.4853, 0.0537, 0.7807], ["S", "4a", 0.2, 0.3892, 0.1894], ["S", "4a", 0.2956, 0.2972, 0.5145], ["Cl", "4a", 0.1199, 0.0267, 0.931], ["Cl", "4a", 0.1909, 0.1616, 0.8502], ["Cl", "4a", 0.1981, 0.4233, 0.5836], ["Cl", "4a", 0.2321, 0.1265, 0.2724]]}}, "notes_on_the_results": {"notes": ["DFT reaches this structure both by itself and after a learned potential has taken the relaxation's first steps. No distortion of lower symmetry was looked for, except any that an order of spins or orbitals brings, so the crystal may be unstable against one.", "The strongest bonds, judged by their lengths, form separate ZrC₄H₁₂S₂Cl₄ groups, and the shortest contact between those is H–H at 2.29 Å. Between atoms other than H it is C–Cl at 3.46 Å.", "The formation energy is relative to ω-Zr (lower in r²SCAN+rVV10 than its usual form), graphite, H₂ molecules, orthorhombic S₈ and Cl₂ molecules.", "No moments survive from a start with parallel spins.", "The band gap is direct, at Γ."]}, "run_times": {"relaxation_and_ground_state": ["The learned potential PET-MAD, first guess at the structure, which DFT may not use (46 atoms): 42 s on 4 vCPUs (AMD EPYC).", "r²SCAN+rVV10 single point, 2 runs (46 atoms, 15 k-points, spin-polarised): 14 to 22 s each on 16 vCPUs (AMD EPYC).", "r²SCAN+rVV10 relaxation, 3 runs (46 atoms): from 20 s (10 k-points, 11 steps) to 36 s (15 k-points, 11 steps) on 16 vCPUs (AMD EPYC), summing to 85 s.", "r²SCAN+rVV10 single point with band energies, 2 runs (46 atoms, 15 k-points): 20 s (bands at 33 k-points) and 23 s (bands at 25 k-points) on 16 vCPUs (AMD EPYC).", "Together these used 47 vCPU-minutes."]}}